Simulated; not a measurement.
{"property": "migration barrier of a dopant or an impurity", "host": "MgO", "host_structure": "rock-salt", "guest": "Ca", "defect": "interstitial Ca", "charge": 2, "unpaired_electrons": 0, "choice_of_charge": "Only this charge was tried. It needn't be the stable one at a given Fermi level.", "definition": "The highest point of the lowest path that was found on which the guest can travel without end in at least one direction, counted from the defect's lowest form (a form is a relaxed local minimum), at a fixed charge and spin. As for diffusion in equilibrium, the path needn't pass through that form, though a guest that starts there has to get out of it first. The guest may take a host atom's site while that atom stays beside it (within 3.3 Å for the lowest form, unless the path has a lower one, and about 4.7 Å on the way, or 0.3 Å more in the larger cell). It leaves out the energy to form the defect, and any trapping at others.", "method": "Plane-wave PAW DFT in our DFT code, on the host's r²SCAN lattice, with the supercell fixed and all atoms free. Forms were relaxed from many starts and joined by climbing-image elastic bands, in r²SCAN at 420 eV, in 128 sites with one mean-value k-point. The search then went on from its low forms and hops in 250 sites with the Γ point. In all it took 110 relaxations and 71 bands in r²SCAN. r²SCAN's barrier is from single points on the deciding structures, at 520 eV with one mean-value k-point. HSE06's adds to each of those the change from r²SCAN to HSE06 in the 128-site cell, where both relaxed the forms and the bands. HSE06 had no search of its own. The barrier has no spin polarisation. Single points at 420 eV, with the searches' k-points, then tested the lowest form and the highest saddle against r²SCAN's triplet and, if that lay under 2.5 eV above, against a start with opposite spins. Warnings about magnetism can come from those. A charged cell has a uniform background, and no correction, which would nearly cancel in a barrier. There is no zero-point, thermal, spin–orbit or added dispersion term.", "known_errors": "Against measured barriers of interstitials, r²SCAN missed 13 in covalent semiconductors, mostly silicon, by 0.11 eV on average (at worst 0.75 too low); 5 of H, Li and He in TiO₂, SnO₂ and In₂O₃ by 0.42 eV on average (at worst 1.15 too low); and 10 loosely measured ones, most in nitrides, by 0.43 eV on average (at worst 1.15 too low). HSE06 did about as well. None was of a halogen or in HfO₂, ZrO₂ or Al₂O₃, and a measured barrier can include trapping or be along a harder direction. The search can miss a lower form or path. A second one, with other random starts and twice the effort, moved 3 of 97 barriers by over 0.1 eV. VASP, on the same structures, came within 0.02 eV of 18 r²SCAN barriers of closed-shell defects in hosts with a gap, on average, and 0.11 at worst.", "doubts": ["Some of these results are doubtful; see the notes after them."], "migration_barrier_eV": {"r2SCAN": 1.92, "HSE06": 1.92}, "r2SCAN_barrier_is_for_travel": "in all three dimensions", "directions": {"about": "These are r²SCAN's as relaxed, and those by extent count from form A. Directions and planes are in the conventional cell, and stand for their equivalents, which together may span more dimensions than one path does. All but the lowest had a lighter search, and so are upper bounds.", "r2SCAN_barriers_by_extent_of_travel_eV": {"in all three dimensions": 1.92}}, "path": {"about": "Structures and energies here are r²SCAN's as relaxed, before the final single points, and energies count from form A. A letter stands for all of a form's copies by symmetry, and a hop may be taken either way. Up to five of the lowest forms are listed, with those on the path. Other atoms than those named may lie well off their sites.", "forms": {"A": {"r2SCAN_energy_eV": 0.0, "is": "Ca 0.4 Å from a site of Mg, with a displaced Mg atom 2.3 Å from it. Nearest to the guest are 3 O at 2.09 Å, 1 Mg at 2.28 Å and 3 O at 2.40 Å."}, "B": {"r2SCAN_energy_eV": 1.91, "is": "Ca between the sites. Nearest to the guest are 2 O at 1.99 Å, 2 Mg at 2.26 Å and 4 O at 2.35 to 2.37 Å."}, "C": {"r2SCAN_energy_eV": 2.1, "is": "Ca between the sites. Nearest to the guest are 4 O at 2.01 to 2.02 Å and 4 Mg at 2.35 to 2.36 Å."}}, "hops": [{"hop": 1, "between": ["A", "B"], "largest_moves": "Mg by 1.4 Å and Ca by 1.2 Å", "r2SCAN_energies_along_it_eV": [0.0, 0.36, 1.41, 1.92, 1.91], "is_the_highest": true}], "a_sequence_of_hops_that_repeats": [1, 1], "at_the_highest_saddle": "Nearest to the guest are 2 O at 1.99 Å, 2 Mg at 2.19 to 2.37 Å and 2 O at 2.21 to 2.26 Å."}, "r2SCAN_as_relaxed_by_sites_in_the_supercell_eV": {"128": 2.29, "250": 1.92, "128, for the larger cell's form and saddle": 2.05}, "structures": {"about": "The cells are the host's r²SCAN ones. The atoms are those within 4.5 Å of the guest, in Å from it, as r²SCAN relaxed them. The saddle needn't lie beside the lowest form.", "space_group": "Fm-3m (225)", "conventional_cell_ang": [[4.204, 0.0, 0.0], [0.0, 4.204, 0.0], [0.0, 0.0, 4.204]], "supercell_ang": [[0.0, 10.511, 10.511], [10.511, 0.0, 10.511], [10.511, 10.511, 0.0]], "lowest_form": ["Ca 0.00 0.00 0.00", "O 0.21 0.21 -2.07", "O 0.21 -2.07 0.22", "O -2.07 0.21 0.22", "Mg 1.32 1.32 1.32", "O 2.38 0.24 0.24", "O 0.24 2.38 0.24", "O 0.24 0.24 2.38", "Mg 0.21 -1.98 -1.98", "Mg -1.98 0.21 -1.98", "Mg -1.98 -1.98 0.21", "Mg 2.34 0.20 -1.97", "Mg 2.34 -1.97 0.20", "Mg 0.20 2.34 -1.97", "Mg -1.97 2.34 0.20", "Mg 0.20 -1.97 2.34", "Mg -1.97 0.20 2.34", "O -1.88 -1.88 -1.88", "O 2.30 -1.89 -1.88", "O -1.89 2.30 -1.88", "O -1.89 -1.88 2.30", "Mg 2.58 -0.08 2.58", "Mg -0.09 2.58 2.58", "Mg 2.58 2.58 -0.08", "O 2.32 -1.96 2.32", "O 2.32 2.32 -1.96", "O -1.96 2.32 2.32", "Mg 0.21 0.21 -4.06", "Mg 0.21 -4.06 0.21", "Mg -4.06 0.21 0.21", "O 2.36 2.36 2.37", "O 0.21 -1.91 -4.02", "O 0.21 -4.02 -1.91", "O -1.91 0.21 -4.02", "O -4.02 0.21 -1.91", "O -1.91 -4.02 0.21", "O -4.02 -1.91 0.21", "Mg 4.46 0.20 0.20", "Mg 0.20 4.46 0.20", "Mg 0.20 0.20 4.46"], "highest_saddle": ["Ca 0.00 0.00 0.00", "O 0.05 1.07 1.67", "O 0.05 -1.67 -1.07", "Mg 0.10 1.55 -1.55", "O -1.83 0.88 -0.88", "O 1.91 0.86 -0.86", "Mg 0.05 -1.68 1.68", "O -1.85 -1.22 1.22", "O 1.95 -1.23 1.23", "Mg -2.08 -1.45 -0.92", "Mg -2.08 0.92 1.45", "Mg 2.16 -1.43 -0.91", "Mg 2.16 0.91 1.43", "O 0.04 3.16 -0.74", "O 0.04 0.74 -3.16", "Mg 0.04 3.03 1.38", "Mg 0.04 -1.38 -3.03", "Mg 0.05 -3.56 -0.87", "Mg 0.05 0.87 3.56", "Mg -2.07 3.02 -0.78", "Mg -2.07 0.78 -3.02", "O 0.05 -1.32 3.53", "O 0.05 -3.53 1.32", "Mg 2.17 3.03 -0.77", "Mg 2.17 0.77 -3.03", "O -2.07 -1.31 -2.96", "O -2.07 2.96 1.31", "O 2.16 -1.31 -2.96", "O 2.16 2.96 1.31", "O -2.08 -3.47 -0.83", "O -2.08 0.83 3.47", "O 2.17 0.82 3.46", "O 2.17 -3.46 -0.82", "Mg -2.06 -3.47 1.27", "Mg -2.06 -1.27 3.47", "Mg 2.16 -3.47 1.27", "Mg 2.16 -1.27 3.47", "Mg -4.12 0.82 -0.82", "O -4.10 -1.28 -0.82", "O -4.10 0.82 1.28", "Mg 4.22 0.82 -0.82", "O 4.19 -1.28 -0.82", "O 4.19 0.82 1.28"]}, "notes_on_the_results": {"doubts": ["r²SCAN's barrier changed by -0.37 eV from the smaller supercell to the larger, so it may not be converged in the cell's size.", "In r²SCAN a form with the displaced host atom further from the guest, or the host further rearranged, lies up to 0.2 eV below the lowest compact form. It isn't the zero here, so the barrier may be too low by that much, or the defect may break up before it travels."]}, "warnings_in_any_run_including_those_set_aside": {"cutoff_below_recommended": "The cutoff of 420 eV is below the recommended 500 eV.", "neb_end_point": "The last end point is at least 0.237 eV higher than another geometry on the same side of the energy maximum, so the barrier from this end point is underestimated.", "barrier_in_doubt": "The path is highest at an end point, so it has no barrier, to the accuracy of force_tolerance.", "lost_moment": "An atom or the cell lost its initial magnetic moment."}, "run_times": ["a first look at one charge, with several r²SCAN relaxations side by side, in our DFT code (129 atoms): 148 s on 16 vCPUs (AMD EPYC).", "a stretch of the search, which is many r²SCAN relaxations and elastic bands, in our DFT code, 3 runs (129 to 251 atoms): 3,243 to 6,662 s each on 16 vCPUs (AMD EPYC).", "r²SCAN single point, in our DFT code, 2 runs (129 atoms): 22 to 25 s each on 16 vCPUs (AMD EPYC).", "r²SCAN single point, at the higher cutoff and on the finer mesh, in our DFT code, 3 runs (251 atoms): 48 to 53 s each on 16 vCPUs (AMD EPYC).", "relaxations in r²SCAN and then in HSE06, in our DFT code (129 atoms): 113 s on 16 vCPUs (AMD EPYC).", "elastic bands in r²SCAN and then in HSE06, with their ends' relaxations, in our DFT code, 2 runs (129 atoms): 442 to 481 s each on 16 vCPUs (AMD EPYC).", "HSE06 single point, in our DFT code (129 atoms): 76 s on 16 vCPUs (AMD EPYC).", "r²SCAN single points that test a closed shell against spin-polarised states, in our DFT code, 3 runs (129 to 251 atoms): 69 to 94 s each on 16 vCPUs (AMD EPYC)."]}